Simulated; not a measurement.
{"formula": "ZrTi4Ir", "space_group": "C2/m", "property": "magnetic moments under pressure", "method": {"name": "r²SCAN, from cells of slightly less and more volume with the shape and atoms relaxed, at 0 K", "program": "dft", "known_error": "In our tests of r²SCAN on three strongly magnetic metals, the net moment's fall with pressure was within 12% of the measured one in two of them, but three times too small in YFe₂, and in 29 crystals whose d ln m/d ln V was 1 or more, another meta-GGA found no magnetic order in half, and typically differed by a factor of two in the rest."}, "notes": ["The values leave out spin–orbit coupling."], "caution": "The crystal's structure or ground state is in some doubt; see the notes after the results.", "values": {"log_moment_slope_with_log_volume": 3.18, "hydrostatic_bulk_modulus_GPa": 134}, "structure": {"cell": {"a": 9.804, "b": 4.547, "c": 5.558, "beta": 123.14}, "sites": [["Zr", "2a", 0, 0, 0], ["Ti", "4i", 0.301, 0, 0.6578], ["Ti", "4i", 0.3436, 0, 0.186], ["Ir", "2c", 0, 0, 0.5]], "relaxed_in": "r²SCAN", "starting_structure": "a calculated one from the Alexandria database"}, "ground_state": {"method": "r²SCAN", "program": "dft", "energy_above_hull_meV_per_atom": 59, "magnetic_order": "antiferromagnetic", "kind_of_order_is_decided_in_this_method": false}, "notes_on_the_results": {"notes": ["With 2% less and more volume (steps of 0.02 in ln V), and the shape and atoms relaxed, in the same magnetic order, the pressure changes by +2.77 and −2.58 GPa, which is a bulk modulus of 134 GPa. Each 1% of volume changes a by 0.33%, b by 0.32% and c by 0.29%, and the angles too.", "The integral of the spin density's size, which is 0.25 μB per atom, changes by −6.39% when squeezed and by +6.33% when stretched, so d ln m/d ln V is 3.18.", "The remaining notes are on the crystal's structure and ground state.", "The magnetic order is undecided, since the lowest states are too close to rank with confidence. DFT often gives a metal weak moments that the real one lacks, so this one's may not be real."]}, "run_times": {"this_property": ["r²SCAN relaxation in a fixed cell, 9 runs (6 atoms, 864 k-points, spin-polarised): from 52 s (4 steps) to 2.3 min (5 steps) on 16 vCPUs, summing to 13 min."]}}